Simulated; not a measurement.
{"formula": "KSnSe3", "space_group": "P-1", "property": "orbital make-up of the electronic states", "method": {"name": "r²SCAN+rVV10, with Löwdin's projections of the states", "program": "our DFT code", "known_error": "In our tests on 61 crystals, our DFT code and VASP agreed within 0.05 eV on a centre and 1 point on a share nine times in ten, but another choice of orbitals often changes a share by 10 to 60% of itself, and typically moves a centre by 0.1 eV, or by 0.3 for an early metal's d and 0.7 for a metal's p."}, "notes": ["Our DFT code projects the states on free atoms' orbitals, made orthogonal by Löwdin's method, and our own script averages over energy, so counts and shares are approximate.", "A shell's centre is the mean energy of the middle 80% of its filled states, over all its element's atoms, and its marks are the means around their 10% and 90% points. Its count includes its share of the bonds, so a formally empty shell has one too.", "Energies are from the valence-band top, and states are counted down to −17 eV. A shell may have gaps between its marks, so its centre is a mean and needn't be a level. Weight in a distant band can pull a mark far out, and the centre too.", "The shares of the highest filled and the lowest empty state are means over any states that are degenerate with them. Those within 0.3 eV can differ, since a flatter band nearby can outweigh that state.", "The rest of the states lies in shells that aren't named, such as most elements' outer s, or in no orbital, as between the atoms. Most metals' empty p shells aren't projected on, so their neighbours' counts and shares take in part of that weight.", "These states are calculated without spin–orbit coupling, which would split Se 4p and Sn 5p."], "caution": "The crystal's structure or ground state is in some doubt; see the notes after the results.", "values": {"filled_shells": {"K 3p": {"electrons_per_atom": 6.0, "centre_eV": -13.65, "lower_mark_eV": -13.8, "upper_mark_eV": -13.5}, "Sn 5s": {"electrons_per_atom": 1.2, "centre_eV": -7.81, "lower_mark_eV": -13.4, "upper_mark_eV": -5.6}, "Sn 5p": {"electrons_per_atom": 2.1, "centre_eV": null, "lower_mark_eV": null, "upper_mark_eV": -1.9}, "Se 4p": {"electrons_per_atom": 4.6, "centre_eV": -2.13, "lower_mark_eV": -5.1, "upper_mark_eV": -0.6}}, "shares_within_0.3_eV_of_the_valence_band_top_percent": {"Se 4p": 96, "Sn 5p": 1, "the rest": 2}, "shares_within_0.3_eV_of_the_conduction_band_bottom_percent": {"Se 4p": 56, "Sn 5s": 33, "Sn 5p": 4, "the rest": 6}, "shares_of_the_highest_filled_state_percent": {"Se 4p": 97, "Sn 5p": 1, "Sn 5s": 1, "the rest": 2}, "shares_of_the_lowest_empty_state_percent": {"Se 4p": 58, "Sn 5s": 35, "Sn 5p": 1, "the rest": 6}}, "structure": {"cell": {"a": 6.936, "b": 6.68, "c": 8.222, "alpha": 115.42, "beta": 97.87, "gamma": 109.74}, "sites": [["K", "2i", 0.1173, 0.1553, 0.3533], ["Sn", "2i", 0.2982, 0.5956, 0.0742], ["Se", "2i", -0.0183, 0.534, 0.2337], ["Se", "2i", 0.3687, 0.2396, 0.0556], ["Se", "2i", 0.4247, -0.0101, 0.6207]], "relaxed_in": "r²SCAN+rVV10", "starting_structure": "a calculated one, made by putting other elements into a structure from the Materials Project or the Crystallography Open Database and relaxing it with the learned potential PET-OMat"}, "ground_state": {"method": "r²SCAN+rVV10", "program": "our DFT code", "energy_above_hull_meV_per_atom": 24, "magnetic_order": "none"}, "notes_on_the_results": {"notes": ["Part of Sn 5p lies far down, among the s bands, which pull its lower mark down to −12.8 eV, and can pull its centre too, which comes out at −5.20 eV, so neither is given as a value.", "The highest energy at which K 3p holds most of the states is −13.52 eV, and the next band begins 0.10 eV above that.", "The remaining notes are on the crystal's structure and ground state.", "At its size, the gap in r²SCAN+rVV10 is typically 20 to 40% too narrow, by our tests, and can be under half the real one."]}, "run_times": {"this_property": ["Our DFT code, r²SCAN+rVV10 single point with density of states (10 atoms, 4×4×4 k-mesh, 648-point k-mesh for the density of states): 95 s on 16 vCPUs (Intel Xeon)."]}}